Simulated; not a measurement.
{"formula": "Zn2TeSe", "space_group": "P-4m2", "property": "core-level shift in X-ray photoemission", "of": {"line": "Se 3d", "reference": "2H-NbSe₂, in space group 194"}, "method": {"name": "r²SCAN without spin–orbit coupling, with a core electron taken out of one atom in a supercell of 32 atoms, and the valence electrons relaxed (ΔSCF). Our own script subtracts the reference crystal's result", "program": "VASP 6.6.1, with our DFT code and pydefect 0.10.1 for a charged supercell's images", "known_error": "In our tests on 31 lines of mostly covalent crystals with a gap and no oxygen or halogen, it missed the measured shifts by 0.3 eV on average, usually too high, and by about 0.9 in diamond, AlN and ZnS, while in ionic oxides most shifts were about 1 eV too high."}, "notes": ["The hole leaves the supercell charged. The screening part includes a correction of +0.31 eV for its periodic images, with the electrons' permittivity of 7.2 that our DFT code gives in r²SCAN.", "Counted from the valence band's top, as the known error's measurements of such crystals are too, a shift tells as much of that top as of the atom's charge. Counted from the Fermi level, as most spectra are, the line would lie higher by up to that top's real distance from the conduction band. The top is r²SCAN's, whose error differs between kinds of state, so a small shift between two crystals with unlike tops may be the functional's.", "If the valence band's top is mainly of the p states of Te, spin–orbit coupling would raise it, and the shift with it, by tenths of an eV.", "A positive shift is a higher binding energy than the reference's. The initial-state part is from the level's depth in the ground state, and the screening part is positive where the hole is screened less well than in the reference. Satellites, vibrations and surfaces are left out.", "The level's depth is from the crystal's own cell, and the screening part from two runs of the supercell with the same settings, with the hole and without. There the hole's atom is a species of its own, and the others may have softer PAW files.", "The reference was calculated at its measured structure.", "The remaining notes are on the crystal's structure and ground state.", "The gap in r²SCAN+rVV10 is typically 20 to 30% too narrow, by our tests.", "With spin–orbit coupling a gap in r²SCAN+rVV10 is usually too narrow, so it needn't be nearer the real one than the gap without."], "caution": "The crystal's structure or ground state is in some doubt; see the notes after the results.", "structure": {"cell": {"a": 4.152, "c": 5.847}, "sites": [["Zn", "2g", 0, 0.5, 0.2686], ["Te", "1a", 0, 0, 0], ["Se", "1c", 0.5, 0.5, 0.5]], "relaxed_in": "r²SCAN+rVV10", "starting_structure": "an ordered model of a disordered alloy, made by putting other elements into a structure from the Materials Project or the Crystallography Open Database and relaxing it with the learned potential PET-OMat"}, "values": {"binding_energy_from_the_valence_band_top_eV": 53.79, "binding_energy_shift_eV": 0.69, "initial_state_part_eV": 0.02, "screening_part_eV": 0.67, "counted_from": "the valence band's top", "reference_counted_from": "the Fermi level"}, "ground_state": {"method": "r²SCAN+rVV10", "program": "our DFT code", "energy_above_hull_meV_per_atom": 25, "magnetic_order": "none"}, "notes_on_the_results": {"notes": ["The remaining notes are on the crystal's structure and ground state.", "Another structure of this formula, one from Alexandria in space group I-42d, lies 11 meV per atom below the crystal."]}, "run_times": {"this_property": ["Our DFT code, r²SCAN DFPT permittivity and Born charges with their ground state (4 atoms, 245 k-points, 968-point k-mesh for the density and further k-points of its own for the field's response): 49 s on 4 vCPUs (AMD EPYC).", "pydefect, image-charge correction: 2 s on 4 vCPUs (AMD EPYC).", "Its runs, timed or not, include those on its reference."]}}